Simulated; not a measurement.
{"fragment": "RuO(C2H4)F3", "formula": "RuC2H4OF3", "face": "Ru(0001)", "about": "Part of a network of reactions for the thermal atomic layer deposition of Ru on itself. The slab was cut from the crystal at rev-vdW-DF2's lattice (a = 2.711, c = 4.276 Å), and is 6.4 Å thick, with its lowest 50% of atoms held. In rev-vdW-DF2's tests of this slab with Cl, CO and an adatom, a finer k-mesh than the energies' moved an energy of adsorption by up to 0.01 eV (0.5%), a wider cell (where the site was the same) by 0.01 eV (0.6%), and more held layers by 0.07 eV (3.3%), where the percentages are of those energies' mean size.", "method": "Plane-wave PAW DFT. rev-vdW-DF2 made the structures and vibrations, from starts that learned potentials proposed, and r²SCAN+rVV10, optB88-vdW and RPBE are single points on those structures. optB88-vdW is close kin to rev-vdW-DF2, so their agreement shows little, and RPBE has no dispersion, so it binds large fragments too weakly. A star marks what is adsorbed. Each fragment is alone in its cell on a clean face, where a film that grows is crowded and rough. Energies are electronic, with no zero-point energy unless they say so. The slab is Ru64, with its lowest 32 atoms held, in a cell of 1.02 nm² by 25 Å, with a dipole correction. Its k-mesh is 2×2 shifted for structures and 3×3 shifted for energies, which are extrapolated from a Gaussian smearing of 0.2 eV. Each energy had a search for lower electronic states. rev-vdW-DF2's also tested for a magnet, and the other methods have spin only where it found one. Free molecules and solids were relaxed in rev-vdW-DF2 too, in cells and meshes of their own, and each method has one cutoff for them and the slab. Atoms count as bonded within 1.22 times the sum of their covalent radii plus 0.1 Å, and hollows of different stacking aren't told apart. Wavenumbers are with the slab held still, so by the reduced mass the stretch of a bond to one of its atoms is too low, by up to about half where that atom is much the lighter.", "search": "The learned potential PET-MAD relaxed 112 starts, which were made by docking it at random sites. It then tried 96 changes to the lowest. Another learned potential relaxed 144 more starts. DFT relaxed 5 of the proposed structures.", "known_errors": ["Against 9 binding energies of H, O and small molecules on Ru, Rh and Ir, derived from measurements, the mean absolute error was 0.33 eV (29% of the mean size) in rev-vdW-DF2, 0.49 (43%) in r²SCAN+rVV10, 0.33 (29%) in optB88-vdW and 0.29 (25%) in RPBE. In rev-vdW-DF2, all of them were too strong. RPBE's error is mostly that of NH₃ and two alkanes, which it binds too weakly or not at all. In rev-vdW-DF2, 7 differences between them of over 0.2 eV (0.61 on average) were 25% off, and 100% had the right sign. So rev-vdW-DF2 missed our pass mark (0.2 eV and 25%, with differences under 50% off and 85% right in sign). Trends between faces are barely tested. No measured case had a halogen, a precursor or a large ligand, or was on Mo or a compound.", "In all 26 whole reactions that were checked against tabulated enthalpies (of metal halides, carbonyls and RuO₄), all four methods put the way from the gaseous precursor to the film too far uphill, by a mean 1.6 to 1.9 eV a molecule (47% to 57% of the mean size). Their spread doesn't show this error, and how it's shared among the steps is unknown.", "A random 75 early fragments were searched again, about three times as hard and from another seed. In rev-vdW-DF2 that found a state over 0.1 eV lower (3% of a mean formation energy) in 6 of them, by at most 0.8 eV. The larger ones among them had had about 50 to 65 starts on PET-MAD, where later ones have 112."], "first_starts_that_became_something_else_on_PET-MAD": {"Ru(C2H4)F3* + O*": 14, "RuO(C2H4)F2* + F*": 3, "RuO(C2H4)F* + 2 F*": 2, "RuOF3* + C2H4*": 2}, "formation_energy_eV": {"reaction": "Ru(solid) + 2 CH4(g) + 3 HF(g) + H2O(g) → RuO(C2H4)F3* + 4.5 H2(g)", "rev-vdW-DF2": 1.42, "r²SCAN+rVV10": 1.0, "optB88-vdW": 1.17, "RPBE": 3.61, "range": "2.61 eV, 145% of their mean size (0.42 eV without RPBE)", "signs": "agree"}, "in_rev-vdW-DF2": {"bonded": "Ru to 3 Ru; C to 3 Ru; H to 1 Ru; C to 1 Ru; F to 1 Ru (×2); O to 2 Ru", "bonds_to_the_slab_Å": {"Ru1–Ru(s)": [2.44, 2.63, 2.7], "C2–Ru(s)": [2.19, 2.3, 2.36], "H3–Ru(s)": [2.01], "C5–Ru(s)": [2.51], "F9–Ru(s)": [2.13], "F10–Ru(s)": [2.04], "O11–Ru(s)": [2.02, 2.08]}, "own_bonds_Å": {"C2–H3": 1.15, "C2–H4": 1.14, "Ru1–C5": 2.11, "C2–C5": 1.52, "Ru1–F8": 1.91, "Ru1–F9": 2.04, "Ru1–F10": 2.35, "Ru1–O11": 2.1}, "bader_charge_e": -1.79, "bader_charges_e": {"Ru1": 1.16, "C2": -0.33, "C5": -0.14, "F8": -0.56, "F9": -0.6, "F10": -0.63, "O11": -0.86}, "work_function_eV": {"clean": 5.3, "with_it": 5.9}, "d_band_centre_of_the_bonded_atoms_when_clean_eV": -1.46, "largest_move_of_a_slab_atom_Å": 0.14, "wavenumbers_cm-1": "78 91 114 138 166 174 182 189 197 233 253 282 301 338 353 395 443 478 484 570 613 707 911 989 1038 1126 1189 1245 1368 2443 2496 2920 2997", "poses_and_their_eV_above_it_on_the_structures_mesh": [["Ru to 3 Ru; F to 1 Ru (×3); O to 3 Ru", 0.0], ["Ru to 3 Ru; C to 3 Ru; H to 1 Ru; C to 1 Ru; F to 1 Ru (×2); O to 2 Ru", 0.0], ["Ru to 2 Ru; F to 1 Ru (×3); O to 1 Ru", 0.0], ["Ru to 3 Ru; F to 1 Ru (×3); O to 2 Ru", 0.03]], "structure_Å": "Ru1 0.00 0.00 2.02; C2 -1.56 2.62 1.71; H3 -1.67 3.73 1.99; H4 -2.58 2.16 1.98; C5 -0.51 1.97 2.59; H6 -0.92 1.66 3.57; H7 0.37 2.60 2.74; F8 0.45 -0.27 3.86; F9 -1.97 -0.47 2.21; F10 0.06 -2.34 1.98; O11 2.00 0.40 1.50; Ru(s) -1.71 -0.57 0.10; Ru(s) 1.12 -0.54 -0.07; Ru(s) -0.29 1.87 0.09; Ru(s) -3.03 1.85 0.02; Ru(s) -1.62 4.18 0.03; Ru(s) -0.25 -2.85 0.03; Ru(s) 2.40 1.85 0.07"}, "run_times": ["a search for a fragment's poses with the learned potential PET-MAD (75 atoms): 806 s on 16 vCPUs (Intel Xeon).", "relaxations with a learned potential, and not DFT (75 atoms): 23 s on one shared H100.", "rev-vdW-DF2 relaxation of a slab, 6 runs (64 to 75 atoms): 29 to 1,026 s each on 16 vCPUs (AMD EPYC, Intel Xeon).", "rev-vdW-DF2 single point on a slab, with a search for lower electronic states, 4 runs (64 to 75 atoms): 18 to 924 s each on 16 vCPUs (AMD EPYC, Intel Xeon).", "r²SCAN+rVV10 single point on a slab, with a search for lower electronic states, 2 runs (64 to 75 atoms): 115 to 189 s each on 16 vCPUs (AMD EPYC).", "optB88-vdW single point on a slab, with a search for lower electronic states, 2 runs (64 to 75 atoms): 35 to 111 s each on 16 vCPUs (AMD EPYC, Intel Xeon).", "RPBE single point on a slab, with a search for lower electronic states, 2 runs (64 to 75 atoms): 31 to 45 s each on 16 vCPUs (AMD EPYC).", "rev-vdW-DF2 force constants of an adsorbate by finite differences in the DFT code, 2 runs (75 atoms): 592 to 635 s each on 16 vCPUs (AMD EPYC, Intel Xeon)."]}